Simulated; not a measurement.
{"formula": "Ca3Zn2Ga", "space_group": "P4/mmm", "property": "optical response and colour of a metal", "method": {"name": "r²SCAN", "program": "dft", "known_error": "In our tests on 21 metals, its reflectance near 633 nm missed the measured one by 4 percentage points in the median, but by 19 to 28 in copper, TiN and AuAl₂, and in an earlier test by 38 in VN."}, "notes": ["The spectrum is that of independent particles, without local fields or spin–orbit coupling. The free electrons' damping isn't calculated, but taken as 0.1 eV. The transitions between bands are smeared by 0.1 eV, and their lifetimes, which would smooth peaks and dips, are left out.", "A reflectance is a flat surface's at normal incidence, and the colour is that of its mirror reflection in daylight. They and ε are means over polarisations. The film is free-standing and has that mean ε, and the sunlight is AM1.5G. The sphere is far smaller than the wavelength, and a value for a range is a mean over photon energy. The dip is the lowest clear local minimum from 390 to 750 nm, and its place is only rough.", "The lowest plasmon is taken as the first energy at which ε₁ rises through zero with an ε₂ under 2, or under 5 if that zero is sharp. The strongest peak of energy loss can lie far higher. Over 8 eV ε₁ often grazes zero, so the plasmon can be many eV wide, and another zero could have counted. Its energy hasn't been tested against measurement."], "caution": "The crystal's structure or ground state is in some doubt; see the notes after the results.", "values": {"unscreened_plasma_energy_of_free_electrons_eV": 5.67, "least_unscreened_plasma_energy_over_polarisations_eV": 5.0, "polarisation_of_plasmon_and_onset": "across c", "lowest_plasmon_eV": 11.38, "interband_onset_eV": null, "reflectance_percent": {"450 nm": 58, "550 nm": 54, "633 nm": 55, "650 nm": 57}, "permittivity_at_633_nm": {"ε1": -4.9, "ε2": 9.1}, "dip_in_reflectance": {"wavelength_nm": 600, "reflectance_percent": 53}, "interband_ε2": {"0.5 eV": 65, "0.75 eV": 30, "1 eV": 13, "1.25 eV": 8.7, "1.5 eV": 8.0, "2 eV": 9.1, "3 eV": 6.1, "5 eV": 4.6}, "plasmonic_quality_−ε1/ε2_at_633_nm": 0.54, "colour_CIELAB": {"L*": 79, "a*": 1, "b*": -3, "C*": 3}, "sunlight_absorbed_by_an_opaque_piece_percent": 30, "daylight_through_a_10_nm_film_percent": 38, "width_of_hyperbolic_range_eV": 0.0, "absorption_of_a_small_sphere_in_water_um2_per_um3": {"400 to 700 nm": 29, "700 to 1350 nm": 6.0}, "mean_interband_ε2_from_800_to_2500_nm": 21}, "structure": {"cell": {"a": 3.655, "c": 10.944}, "sites": [["Ca", "1a", 0, 0, 0], ["Ca", "2g", 0, 0, 0.3335], ["Zn", "2h", 0.5, 0.5, 0.1689], ["Ga", "1d", 0.5, 0.5, 0.5]], "relaxed_in": "r²SCAN", "starting_structure": "a calculated one from the Alexandria database"}, "ground_state": {"method": "r²SCAN", "program": "dft", "energy_above_hull_meV_per_atom": 45, "magnetic_order": "none"}, "notes_on_the_results": {"notes": ["The free electrons' plasma energy is 5.67 eV (6.0 across c and 5.0 along c). The plasmon is given for light polarised across c, where the crystal conducts best. With the transitions between bands, the lowest plasmon lies at 11.38 eV, where that polarisation's ε₁ rises through zero and ε₂, with the free electrons' part, is 0.31.", "Up to 8 eV, the mean ε₂ of the transitions between bands has local peaks of 10 at 2.3 eV and 2.6 at 7.7 eV. For light polarised across c, the ε₂ of the transitions between bands is already over 1 at 0.3 eV, the lowest energy that is looked at, so no onset is given. A clear window, in which it stays under 1 just above the plasmon, is looked for only where the plasmon lies under 5 eV.", "At 633 nm, depending on the polarisation, it reflects 52% across c and 60% along c, a contrast of 8 points.", "The absorption of a small sphere of it in water has no strong, clear peak between 0.5 and 5 eV, but rises to 109 μm² per μm³ by 5 eV. The sphere's plasmon needs ε₁ near −3.5 and a small ε₂.", "The remaining notes are on the crystal's structure and ground state.", "Another structure of this formula, one from Alexandria in space group P-3m1, lies 11 meV per atom below the crystal."]}, "run_times": {"this_property": ["r²SCAN single point with independent-particle optics (6 atoms, 392 k-points, 94 bands, k·p interpolation between the k-points): 67 s on 4 vCPUs (AMD EPYC)."]}}